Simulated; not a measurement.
{"property": "XPS core-level shifts at a defect", "host": "wurtzite GaN", "formula": "GaN", "space_group": "P6_3mc", "defect": "an interstitial N", "symbol": "N_i(+3)", "charge": 3, "series": ["Core-level shifts of the host's atoms around native defects in wurtzite GaN"], "method": "Every value is calculated by DFT, and not measured, in the plane-wave PAW program VASP 6.6.1. The cell has 156 sites, on a lattice from r²SCAN in our DFT code, with one mean-value k-point, a cutoff of 410 eV, a finer grid for the density than usual and the PAW files Ga_d_GW and N. The start is the lowest state of this charge in an earlier search of many sites, shapes and spins, in r²SCAN and HSE06. Its relaxation is in the meta-GGA r²SCAN, as a closed shell. That state's bonds, charges and core levels are used to choose at most three atoms, within 5.5 Å of the defect. On that structure, r²SCAN, the screened hybrid HSE06 and the GGA PBEsol give each one's binding energy as the difference of two total energies (ΔSCF), without and with a whole core hole. Its electron leaves the cell, the valence electrons relax, and the atoms and the other core electrons are held. The hole has no spin, and there is no spin–orbit coupling. Such an energy holds a constant of the PAW file, so only its shift is given, from a reference in the same supercell. Our own code aligns each cell with the perfect one by its far atoms' core levels, and takes out the potential of a charged defect's images, as Kumagai and Oba's point charges (Phys. Rev. B 89, 195205) in the crystal's calculated static permittivity. Bader charges are from critic2, with the smooth valence density summed in the whole density's basins, so they can differ from all-electron ones. The warm-ups start from neutral atoms' density, which in a charged cell draws a harmless warning from VASP's mixer (BRMIX).", "definitions": "A positive shift is to a higher binding energy. It's that between two peaks of one sample, with one Fermi level, in the limit of few defects. A defect that moves the Fermi level also moves all the peaks together, which isn't counted. A charged defect's own potential is counted, with no screening by free carriers or by a nearby defect of the other sign. The initial-state part is from the Kohn–Sham core level in the ground state, and the screening part is the rest, which is negative where the electrons screen the hole better than at the reference. The final state is the one that an SCF with a closed shell reached, and there are no satellites, widths or intensities. Few atoms lie beside a dilute defect, so a shift doesn't show that its peak could be seen. A small v is a vacancy.", "lab_check": "This method missed its lab check, whose mark was a mean miss of 25%. On 36 shifts of a host's atom with one or two known bonds changed, r²SCAN's mean miss was 0.63 eV, or 56% of the measured shifts' mean size (59% in HSE06 and 52% in PBEsol). Of the 34 that were measured at 0.3 eV or more, it gave 33 the right sign and 1 almost no shift, but it gave the smaller shift of Si–H in silicon the wrong sign. All are lines of O, C, Si, Ge or As, so no metal's line was checked, and none was measured at a lone defect in a bulk crystal. They are of the same bond at a surface, at an interface or in a film, where its strain, screening and charge differ. Our shift was too large in 13 of the 14 where our defect was charged (mostly O–H), and too small in 15 of the 22 where it was neutral. On 6 shifts between two forms of a guest, mostly in heavily doped or implanted samples, r²SCAN's mean miss was 2.55 eV (89%), with every sign right. Most of that miss is from two shifts in SiO₂ between forms of opposite charge, which it made about 2.5 times too large.", "known_error": "In our tests in r²SCAN, a cell about twice as large moved 35 shifts at 16 charged defects by a mean 0.02 eV (1.5% of their mean size) and at most 0.08, and 12 shifts at 6 neutral ones by a mean 0.04 eV (6%) and at most 0.15, at a deep defect in silicon. A cutoff of 600 eV with harder PAW files for the light elements moved 20 shifts by a mean 0.01 eV (0.7%). Like atoms' core levels in the perfect cells differ by up to 0.04 eV, and mostly by under 0.01, so a shift of under 0.1 eV means little. Searching 61 defects again, with three times the random moves, found a lower state at 7 of their 183 stable charges (4%).", "lines": [{"line": "N 1s", "atom": "N1", "which": "part of the defect itself, on no site of N's own or sharing one", "neighbours_in_r²SCAN": "1 N at 1.13 Å and 1 Ga at 2.28 Å", "Bader_charge_in_r²SCAN_e": -0.08, "against": "the line of N in the perfect crystal", "no_value": {"r²SCAN": "With the core hole, the far atoms feel about half of the usual charge or less, by a rough test of ours. So unless a filled defect level is only polarised, the valence band may have given the defect much of an electron, leaving a hole spread over the cell, whose energy this cell can't give."}}, {"line": "Ga 2p", "atom": "Ga4", "which": "the Ga whose bonds the defect changes most, or one of several such, which is on or near a site of its own, 2.5 Å from the nearest part of the defect", "neighbours_in_r²SCAN": "3 N at 1.87 to 1.88 Å", "Bader_charge_in_r²SCAN_e": 1.55, "against": "the line of Ga in the perfect crystal", "shift_eV": {"r²SCAN": 2.04, "HSE06": 2.11, "PBEsol": 1.95}, "agreement_between_methods": "The three methods agree on the sign. They span 0.16 eV, or 8% of their mean size.", "parts_in_r²SCAN_eV": {"initial_state": 2.13, "screening": -0.09}, "alignment_and_images_included_in_r²SCAN_eV": 0.99, "reference_sites_in_r²SCAN": [{"neighbours": "4 N at 1.95 Å", "Bader_charge_e": 1.61}]}], "structure_in_r²SCAN": {"shape": "One N lies 0.83 Å from a 4-fold site of N, with 1 N at 1.13 Å and 1 Ga at 2.28 Å. Of the host's other atoms, these have drawn apart: Ga–N from 1.95 to 2.59 Å, Ga–N from 1.95 to 2.87 Å and N–Ga from 1.95 to 2.59 Å.", "largest_force_eV_per_Å": 0.04, "triplet_above_the_closed_shell_at_this_structure_and_k_point_eV": 1.51, "nearest_and_most_shifted_atoms": {"columns": "atom, x, y and z (Å from the defect's middle), Bader charge (e), and initial-state shift (eV; Ga 2p and N 1s) from its own site in the perfect crystal, or for one of the defect's own atoms from its reference", "rows": ["N1 0.000 0.000 0.000 -0.08 +6.31", "N2 0.794 0.452 0.670 -0.25 +6.14", "Ga3 0.553 0.320 -2.187 +1.61 +1.85", "Ga4 -1.482 1.499 1.340 +1.55 +2.13", "Ga5 0.560 -2.037 1.338 +1.55 +2.13", "N6 -1.083 1.270 -2.138 -1.57 +1.27", "N7 0.560 -1.573 -2.137 -1.57 +1.27", "N8 -1.064 -2.477 0.510 -1.56 +1.42", "N9 -2.679 0.317 0.511 -1.56 +1.42", "Ga10 -1.044 -2.454 -1.459 +1.64 +1.02", "Ga11 -2.647 0.319 -1.460 +1.64 +1.02", "Ga12 2.528 1.453 1.326 +1.61 +1.87", "Ga13 -2.648 -1.530 1.182 +1.64 +1.05", "N14 2.183 1.257 -2.118 -1.61 +1.17", "N15 -1.046 3.110 0.508 -1.59 +1.35", "N16 2.172 -2.466 0.506 -1.59 +1.33"]}, "primitive_cell_Å": ["3.1839 0.0000 0.0000", "-1.5920 2.7574 0.0000", "0.0000 0.0000 5.1846"], "supercell_matrix": [[3, -1, 1], [-2, -3, 2], [1, -2, -2]], "nearest_image_Å": 12.6}, "run_times": ["r²SCAN relaxation in VASP, with core levels and a triplet's single point (157 atoms): 4,543 s on 16 vCPUs (AMD EPYC).", "r²SCAN relaxation of the perfect cell in VASP, with core levels (156 atoms): 701 s on 16 vCPUs (AMD EPYC).", "r²SCAN single point in VASP, and its Bader charges in critic2, 2 runs (156 to 157 atoms): 605 to 643 s each on 16 vCPUs (AMD EPYC).", "r²SCAN single points without a core hole and with each, in VASP, from a semilocal warm-up, 3 runs (156 to 157 atoms): 970 to 4,608 s each on 16 vCPUs (AMD EPYC).", "HSE06 single point without a core hole, in VASP, from a semilocal warm-up, 2 runs (156 to 157 atoms): 2,322 to 3,015 s each on 16 vCPUs (AMD EPYC).", "HSE06 single point with a core hole, in VASP, from a semilocal warm-up, 2 runs (156 to 157 atoms): 1,819 to 2,402 s each on 16 vCPUs (AMD EPYC, Intel Xeon).", "PBEsol single points without a core hole and with each, in VASP, from a semilocal warm-up, 2 runs (156 to 157 atoms): 877 to 920 s each on 16 vCPUs (AMD EPYC).", "PBEsol single point without a core hole, in VASP, from a semilocal warm-up (156 atoms): 181 s on 16 vCPUs (Intel Xeon)."]}